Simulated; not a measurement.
{"formula": "SrPtRhO6", "space_group": "P312", "property": "altermagnetism and spin splitting", "method": {"name": "r²SCAN", "program": "dft", "known_error": "Its classing of a given order agreed with a second analysis for all 137 antiferromagnets in our tests, so it is as sure as the calculated order and structure."}, "notes": ["The values leave out spin–orbit coupling.", "The remaining notes are on the crystal's structure and ground state.", "The ground state's two gaps alone don't show whether spin–orbit coupling has inverted the bands.", "The magnetic orders were compared without spin–orbit coupling, which is strong on Rh, and can change which is lowest.", "r²SCAN can choose the wrong magnetic order, or give one to a crystal that really has none."], "caution": "The crystal's structure or ground state is in some doubt; see the notes after the results.", "structure": {"cell": {"a": 5.207, "c": 5.342}, "sites": [["Sr", "1a", 0, 0, 0], ["Pt", "1d", "1/3", "2/3", 0.5], ["Rh", "1f", "2/3", "1/3", 0.5], ["O", "6l", 0.3732, 0.004, 0.3004]], "relaxed_in": "r²SCAN", "starting_structure": "a calculated one from the Alexandria database"}, "values": {"is_altermagnet": false, "largest_spin_moment_within_a_sphere_μB": 0.91}, "ground_state": {"method": "r²SCAN", "program": "dft", "energy_above_hull_meV_per_atom": 47, "magnetic_order": "antiferromagnetic"}, "notes_on_the_results": {"notes": ["In the calculated order, spins are parallel out to 5.21 Å, and opposed in all of the Rh–Rh pairs at 5.34 Å and in all at 7.46 Å. The real crystal's pattern can be another.", "It isn't an altermagnet, since a translation takes one spin's atoms to the other's, which makes the two spins' bands the same at every k-point. None of the orders that were searched is one.", "The remaining notes are on the crystal's structure and ground state.", "Without a U, the gap in r²SCAN of a compound with moments on an open d shell can be several times too narrow."]}}